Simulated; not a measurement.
{"formula": "ThS2", "space_group": "Pnma", "property": "formation and cohesive energy", "units": {"formation energy": "eV per atom", "cohesive energy": "eV per atom"}, "notes": ["The measured volume is a single paper's, mostly at room temperature, and other papers' can differ from it by 1 or 2%.", "These energies are for 0 K, without zero-point motion, and without spin–orbit coupling unless their method names it.", "The starting structure is a measured one from the Crystallography Open Database, with 12 atoms in the primitive cell.", "A method without structure_from relaxed the crystal itself. Its time sums all of its runs on this crystal, with any search of magnetic orders. A method with structure_from starts from that ground state, whose runs its time leaves out, and so does one with relaxed_again_from, which then relaxes the crystal by its own method. Runs on elements and free atoms, which many crystals share, are mostly left out too. Machines differ, so like runs' times can differ severalfold. K-points are counted before symmetry."], "calculated": {"learned potentials": [{"method": "MACE-MPA-0 (a learned potential that was trained on PBE), at its own relaxed structure and not DFT's", "program": "UPET 0.3.1; MACE 0.3.16; ASE 3.30", "values": {"formation energy": -1.995}, "vCPU_hours": 0.37, "longest_run": "The learned potentials MACE-MPA-0, PET-MAD, PET-OMat and PET-OMATPES, relaxation in each (32 atoms): 1.9 min on 4 vCPUs (AMD EPYC)", "time_is_shared_with": ["PET-MAD", "PET-OMATPES", "PET-OMat"]}, {"method": "PET-MAD (a learned potential that was trained on r²SCAN), at its own relaxed structure and not DFT's", "program": "UPET 0.3.1; MACE 0.3.16; ASE 3.30", "values": {"formation energy": -2.337}, "vCPU_hours": 0.37, "longest_run": "The learned potentials MACE-MPA-0, PET-MAD, PET-OMat and PET-OMATPES, relaxation in each (32 atoms): 1.9 min on 4 vCPUs (AMD EPYC)", "time_is_shared_with": ["PET-OMATPES", "PET-OMat", "MACE-MPA-0"]}, {"method": "PET-OMat (a learned potential that was trained on PBE), at its own relaxed structure and not DFT's", "program": "UPET 0.3.1; MACE 0.3.16; ASE 3.30", "values": {"formation energy": -1.984}, "vCPU_hours": 0.37, "longest_run": "The learned potentials MACE-MPA-0, PET-MAD, PET-OMat and PET-OMATPES, relaxation in each (32 atoms): 1.9 min on 4 vCPUs (AMD EPYC)", "time_is_shared_with": ["PET-MAD", "PET-OMATPES", "MACE-MPA-0"]}, {"method": "PET-OMATPES (a learned potential that was trained on r²SCAN), at its own relaxed structure and not DFT's", "program": "UPET 0.3.1; MACE 0.3.16; ASE 3.30", "values": {"formation energy": -2.295}, "vCPU_hours": 0.37, "longest_run": "The learned potentials MACE-MPA-0, PET-MAD, PET-OMat and PET-OMATPES, relaxation in each (32 atoms): 1.9 min on 4 vCPUs (AMD EPYC)", "time_is_shared_with": ["PET-MAD", "PET-OMat", "MACE-MPA-0"]}], "the local density approximation": [{"method": "LDA", "program": "our DFT code", "notes": ["Its PAW files were made for PBE, and in tests two programs' LDA formation energies typically differed by 0.01 eV per atom, and by 0.02 in oxides."], "values": {"formation energy": -2.109}, "volume_above_measured_percent": -4.6, "vCPU_hours": 0.079, "longest_run": "Our DFT code, LDA relaxation (12 atoms, 72 k-points, 5 steps): 10 s on 4 vCPUs (AMD EPYC)"}], "GGAs": [{"method": "BLYP", "program": "our DFT code", "values": {"formation energy": -2.059}, "volume_above_measured_percent": 8.1, "vCPU_hours": 0.054, "longest_run": "Our DFT code, BLYP relaxation (12 atoms, 72 k-points, 6 steps): 14 s on 4 vCPUs (AMD EPYC)"}, {"method": "PBE", "program": "VASP 6.6.1", "values": {"formation energy": -1.997}, "volume_above_measured_percent": 1.4}, {"method": "PBE", "program": "our DFT code", "values": {"formation energy": -2.005}, "volume_above_measured_percent": 1.2, "vCPU_hours": 0.05, "longest_run": "Our DFT code, PBE relaxation (12 atoms, 72 k-points, 5 steps): 11 s on 4 vCPUs (AMD EPYC)"}, {"method": "PBEsol", "program": "our DFT code", "values": {"formation energy": -2.057}, "volume_above_measured_percent": -2.9, "vCPU_hours": 0.083, "longest_run": "Our DFT code, PBEsol relaxation (12 atoms, 72 k-points, 5 steps): 10 s on 4 vCPUs (AMD EPYC)"}, {"method": "PBEsol", "program": "VASP 6.6.1", "values": {"formation energy": -2.051}, "volume_above_measured_percent": -2.7}, {"method": "revPBE", "program": "our DFT code", "values": {"formation energy": -1.917}, "volume_above_measured_percent": 3.0, "vCPU_hours": 0.054, "longest_run": "Our DFT code, revPBE relaxation (12 atoms, 72 k-points, 5 steps): 13 s on 4 vCPUs (AMD EPYC)"}, {"method": "RPBE", "program": "our DFT code", "values": {"formation energy": -1.903}, "volume_above_measured_percent": 3.8, "vCPU_hours": 0.052, "longest_run": "Our DFT code, RPBE relaxation (12 atoms, 72 k-points, 5 steps): 13 s on 4 vCPUs (AMD EPYC)"}], "GGAs with dispersion forces": [{"method": "BEEF-vdW", "program": "VASP 6.6.1", "values": {"formation energy": -2.053}, "volume_above_measured_percent": 2.5}, {"method": "optB86b-vdW", "program": "VASP 6.6.1", "values": {"formation energy": -2.135}, "volume_above_measured_percent": -0.4}, {"method": "optB88-vdW", "program": "VASP 6.6.1", "values": {"formation energy": -2.186}, "volume_above_measured_percent": 1.6}, {"method": "rev-vdW-DF2", "program": "VASP 6.6.1", "values": {"formation energy": -2.135}, "volume_above_measured_percent": -0.3}, {"method": "rVV10", "program": "VASP 6.6.1", "values": {"formation energy": -2.117}, "volume_above_measured_percent": 4.0}, {"method": "vdW-DF-cx", "program": "VASP 6.6.1", "values": {"formation energy": -2.122}, "volume_above_measured_percent": -1.8}, {"method": "vdW-DF2", "program": "VASP 6.6.1", "values": {"formation energy": -2.212}, "volume_above_measured_percent": 10.0}, {"method": "vdW-DF3-opt2", "program": "VASP 6.6.1", "values": {"formation energy": -2.143}, "volume_above_measured_percent": -0.7}, {"method": "BEEF-vdW, with its ensemble's spread", "program": "VASP 6.6.1", "relaxed_again_from": "r²SCAN", "uncertainty_of_the_calculation": {"formation energy": 0.19}, "values": {"formation energy": -2.053}}], "meta-GGAs": [{"method": "LAK", "program": "VASP 6.6.1", "values": {"formation energy": -2.338}, "volume_above_measured_percent": 5.6}, {"method": "MS2", "program": "VASP 6.6.1", "values": {"formation energy": -2.103}, "volume_above_measured_percent": -0.5}, {"method": "OFR2", "program": "VASP 6.6.1", "notes": ["In our tests this functional took one or more elements, which it isn't run on, to energies that seem too low by over 0.1 eV per atom. A compound could do the same."], "values": {"formation energy": -2.163}, "volume_above_measured_percent": -1.5}, {"method": "revTPSS", "program": "VASP 6.6.1", "notes": ["In our tests this functional took one or more elements, which it isn't run on, to energies that seem too low by over 0.1 eV per atom. A compound could do the same."], "values": {"formation energy": -2.079}, "volume_above_measured_percent": 0.0}, {"method": "r²SCAN", "program": "our DFT code", "values": {"formation energy": -2.302, "cohesive energy": 6.25}, "volume_above_measured_percent": 1.5, "vCPU_hours": 0.1, "longest_run": "Our DFT code, r²SCAN single point (12 atoms, 32 k-points, spin-polarised): 14 s on 4 vCPUs (AMD EPYC)"}, {"method": "r²SCAN", "program": "VASP 6.6.1", "values": {"formation energy": -2.306, "cohesive energy": 6.23}, "volume_above_measured_percent": 1.6}, {"method": "r²SCAN+D4", "program": "our DFT code", "values": {"formation energy": -2.337}, "volume_above_measured_percent": 0.5, "vCPU_hours": 0.08, "longest_run": "Our DFT code, r²SCAN+D4 single point (12 atoms, 32 k-points, spin-polarised): 11 s on 4 vCPUs (AMD EPYC)"}, {"method": "r²SCAN+rVV10", "program": "our DFT code", "values": {"formation energy": -2.329, "cohesive energy": 6.5}, "volume_above_measured_percent": 0.3, "vCPU_hours": 0.072, "longest_run": "Our DFT code, r²SCAN+rVV10 single point (12 atoms, 32 k-points, spin-polarised): 11 s on 4 vCPUs (AMD EPYC)"}, {"method": "r²SCAN-L", "program": "VASP 6.6.1", "notes": ["In our tests this functional took one or more elements, which it isn't run on, to energies that seem too low by over 0.1 eV per atom. A compound could do the same."], "values": {"formation energy": -2.267}, "volume_above_measured_percent": 1.2}, {"method": "SCAN", "program": "VASP 6.6.1", "values": {"formation energy": -2.277}, "volume_above_measured_percent": 0.8}, {"method": "r²SCAN+rVV10, corrected for spin–orbit coupling", "program": "our DFT code", "structure_from": "r²SCAN+rVV10", "spin_orbit_shift_from": {"formation energy": "r²SCAN+rVV10+SOC in our DFT code"}, "values": {"formation energy": -2.326}, "vCPU_hours": 0.044, "longest_run": "Our DFT code, r²SCAN+rVV10+SOC single point with band energies (12 atoms, 24 k-points, bands at 12 k-points): 10 s on 16 vCPUs (AMD EPYC)"}, {"method": "r²SCAN, corrected for spin–orbit coupling", "program": "our DFT code", "structure_from": "r²SCAN", "spin_orbit_shift_from": {"formation energy": "r²SCAN+SOC in our DFT code"}, "values": {"formation energy": -2.299}, "vCPU_hours": 0.04, "longest_run": "Our DFT code, r²SCAN+SOC single point with band energies (12 atoms, 24 k-points, bands at 13 k-points): 9 s on 16 vCPUs (AMD EPYC)"}], "hybrid functionals": [{"method": "B3LYP", "program": "our DFT code", "values": {"formation energy": -2.283}, "volume_above_measured_percent": 5.7, "vCPU_hours": 0.55, "longest_run": "Our DFT code, B3LYP relaxation (12 atoms, 45 k-points, 6 steps): 71 s on 16 vCPUs (Intel Xeon)"}, {"method": "HSE06", "program": "our DFT code", "values": {"formation energy": -2.229}, "volume_above_measured_percent": 0.0, "vCPU_hours": 0.56, "longest_run": "Our DFT code, HSE06 relaxation (12 atoms, 45 k-points, 5 steps): 58 s on 16 vCPUs (AMD EPYC)"}, {"method": "HSE06", "program": "VASP 6.6.1", "values": {"formation energy": -2.223}, "volume_above_measured_percent": 0.1}, {"method": "HSE06+D3", "program": "our DFT code", "values": {"formation energy": -2.341}, "volume_above_measured_percent": -3.8, "vCPU_hours": 0.42, "longest_run": "Our DFT code, HSE06+D3 relaxation (12 atoms, 45 k-points, 5 steps): 49 s on 16 vCPUs (AMD EPYC)"}, {"method": "HSEsol", "program": "our DFT code", "values": {"formation energy": -2.276}, "volume_above_measured_percent": -2.4, "vCPU_hours": 1.4, "longest_run": "Our DFT code, HSEsol relaxation (12 atoms, 45 k-points, 6 steps): 3.4 min on 16 vCPUs (AMD EPYC)"}, {"method": "PBE0", "program": "our DFT code", "values": {"formation energy": -2.267}, "volume_above_measured_percent": 0.1, "vCPU_hours": 0.54, "longest_run": "Our DFT code, PBE0 relaxation (12 atoms, 45 k-points, 4 steps): 63 s on 16 vCPUs (AMD EPYC)"}, {"method": "r²SCAN0", "program": "our DFT code", "values": {"formation energy": -2.45}, "volume_above_measured_percent": 0.8, "vCPU_hours": 0.5, "longest_run": "Our DFT code, r²SCAN0 relaxation (12 atoms, 45 k-points, 4 steps): 54 s on 16 vCPUs (Intel Xeon)"}, {"method": "r²SCANh", "program": "our DFT code", "values": {"formation energy": -2.363}, "volume_above_measured_percent": 1.3, "vCPU_hours": 0.35, "longest_run": "Our DFT code, r²SCANh single point with band energies (12 atoms, 72 k-points, bands at 1 k-point): 31 s on 16 vCPUs (Intel Xeon)"}, {"method": "HSE06, corrected for spin–orbit coupling", "program": "our DFT code", "structure_from": "HSE06", "spin_orbit_shift_from": {"formation energy": "r²SCAN+SOC in our DFT code"}, "values": {"formation energy": -2.226}, "vCPU_hours": 0.33, "longest_run": "Our DFT code, HSE06+SOC single point (12 atoms, 16 k-points): 63 s on 16 vCPUs (Intel Xeon)"}], "the RPA": [{"method": "RPA", "program": "VASP 6.6.1", "structure_from": "r²SCAN", "uncertainty_of_the_calculation": {"formation energy": 0.21}, "notes": ["The RPA's orbitals, r²SCAN's and not PBEsol's, were chosen here partly because they matched measured energies and volumes slightly better, in tests that may have included this crystal."], "values": {"formation energy": -2.16}, "notes_on_the_results": {"notes": ["In our tests VASP's RPA missed the measured formation enthalpies of seven relaxed compounds of Th, U, Np and Pu by 0.20 eV per atom on average, mostly by binding them too weakly, and r²SCAN by 0.07. That form of S is over our size limit for this set-up of the RPA, so its energy is taken as that of rhombohedral S₆ (space group R-3), less the 40 meV per atom by which r²SCAN+rVV10 puts that above it."]}}]}, "without_a_value": [{"methods": ["revPBE+D3 in our DFT code"]}, {"methods": ["r²SCAN+D3 in our DFT code"]}, {"methods": ["AM05 in VASP"], "why": "It ran, and gave no value of this that we count. Its report says: Elemental S couldn't be calculated in AM05, so there is no formation energy."}, {"methods": ["r²SCAN in ABINIT"], "why": "Our set-up doesn't run it."}, {"methods": ["PBE+D3 in our DFT code"]}, {"methods": ["AFQMC on cohesion, on r²SCAN in our DFT code"], "why": "Our set-up doesn't run it: This set-up of AFQMC has no energy for a free atom of Th."}, {"methods": ["diffusion Monte Carlo on cohesion, on r²SCAN in our DFT code"], "why": "Our set-up doesn't run it: This tool has no energy for a free atom of Th."}]}